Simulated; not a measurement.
{"formula": "MgZn2WN4", "space_group": "I-42m", "property": "Seebeck coefficient against doping and temperature", "of": {"carriers": "electrons"}, "method": {"name": "Boltzmann equation at a constant relaxation time, on r²SCAN's bands with spin–orbit coupling", "program": "The DFT code and BoltzTraP2 26.3.1", "known_error": "In our only tests with gaps over 1 eV in r²SCAN, on three oxides and TiCoSb, whose gaps reach 2.2 eV, it fell short of all 14 measured coefficients, typically by a third."}, "notes": ["BoltzTraP2 interpolated the bands from 127 k-points that symmetry leaves distinct, and misses further points near the edges by about 1 meV.", "Each mass is that of one parabolic band with as many electrons and the same conductivity or Seebeck coefficient.", "The values without an axis are for grains of all orientations side by side.", "While one sign of carrier conducts, the coefficient depends on how the relaxation time changes with energy, and not on its length. The second set of values has scattering in proportion to the density of states, which in doped crystals missed measurements by more, nearly always falling short, and sometimes had the wrong sign.", "Doping only moves the Fermi level in the static crystal's bands, which is crude at 10²¹ per cm³. Phonon drag and polarons are left out, and whether the crystal can be so doped or so heated isn't calculated.", "The remaining notes are on the crystal's structure and ground state.", "The gap in r²SCAN is typically 20 to 30% too narrow, by our tests."], "structure": {"cell": {"a": 4.699, "c": 8.965}, "sites": [["Mg", "2a", 0, 0, 0], ["Zn", "4d", 0, 0.5, 0.25], ["W", "2b", 0, 0, 0.5], ["N", "8i", 0.2305, 0.2305, 0.3804]], "relaxed_in": "r²SCAN", "starting_structure": "a calculated one from the Alexandria database"}, "values": {"net_doping_per_cm3": [1e+18, 1e+19, 1e+20, 1e+21], "seebeck_coefficient_microvolt_per_K": {"300 K": [-458, -264, -102, -43], "600 K": [-558, -362, -181, -82], "900 K": [-630, -433, -246, -116]}, "seebeck_coefficient_with_scattering_by_density_of_states_microvolt_per_K": {"300 K": [-401, -211, -60, -6], "600 K": [-492, -296, -116, -10], "900 K": [-547, -350, -161, -25]}, "seebeck_coefficient_by_axis_microvolt_per_K": {"a": {"300 K": [-458, -264, -103, -45], "600 K": [-560, -364, -184, -87], "900 K": [-636, -440, -254, -128]}, "c": {"300 K": [-457, -264, -101, -41], "600 K": [-556, -360, -178, -76], "900 K": [-624, -427, -240, -105]}}, "conductivity_over_relaxation_time_1e18_per_ohm_m_s": {"300 K": [0.039, 0.38, 3.5, 25], "600 K": [0.034, 0.34, 3.2, 24], "900 K": [0.03, 0.3, 2.9, 23]}, "conductivity_over_relaxation_time_by_axis_1e18_per_ohm_m_s": {"a": {"300 K": [0.025, 0.25, 2.3, 18], "600 K": [0.023, 0.23, 2.1, 17], "900 K": [0.021, 0.2, 2.0, 16]}, "c": {"300 K": [0.065, 0.64, 5.9, 40], "600 K": [0.058, 0.57, 5.4, 38], "900 K": [0.05, 0.5, 4.8, 35]}}, "fermi_level_above_the_conduction_band_bottom_eV": {"300 K": [-0.07, -0.01, 0.09, 0.34], "600 K": [-0.21, -0.08, 0.06, 0.32], "900 K": [-0.37, -0.19, 0.01, 0.29]}, "conductivity_mass_in_electron_masses": {"300 K": [0.73, 0.74, 0.8, 1.1], "600 K": [0.82, 0.82, 0.87, 1.2], "900 K": [0.93, 0.93, 0.97, 1.2]}, "seebeck_mass_in_electron_masses": {"300 K": [0.76, 0.76, 0.79, 1.4], "600 K": [0.82, 0.83, 0.87, 1.4], "900 K": [0.96, 0.97, 1.0, 1.4]}, "highest_power_factor_over_relaxation_time_1e10_W_per_m_K2_s": {"300 K": 4.5, "600 K": 16, "900 K": 31}, "doping_at_that_power_factor_per_cm3": {"300 K": 1e+21, "600 K": 1e+21, "900 K": 1e+21}, "seebeck_coefficient_at_that_power_factor_microvolt_per_K": {"300 K": -43, "600 K": -82, "900 K": -116}, "with_a_coefficient_of_at_least_100_microvolt_per_K": {"highest_power_factor_over_relaxation_time_1e10_W_per_m_K2_s": {"300 K": 3.8, "600 K": 13}, "doping_at_that_power_factor_per_cm3": {"300 K": 6e+19, "600 K": 5e+20}, "seebeck_coefficient_at_that_power_factor_microvolt_per_K": {"300 K": -133, "600 K": -101}}, "gap_of_these_bands_eV": 2.6}, "ground_state": {"method": "r²SCAN", "program": "dft", "energy_above_hull_meV_per_atom": 10, "magnetic_order": "none"}, "notes_on_the_results": {"notes": ["The bands have a gap of 2.60 eV, against a gap of 2.67 eV without spin–orbit coupling.", "Within 0.3 eV of their bottom, the conduction bands have minima at the zone-boundary point k = (0, 0, 1) (one valley) and at Γ (one valley, 0.26 eV higher). Here k is in the reciprocal axes of the conventional cell. Valleys with a barrier of under 15 meV between them count as one.", "The highest power factor is sought among the dopings of 10¹⁷ to 10²¹ per cm³ that give the coefficient the carriers' own sign, and leave the Fermi level within 0.5 eV of the gap. At 300, 600 and 900 K it is still rising at one of those limits. At 300 and 600 K its coefficient is under 100 μV/K in size, so the carriers' own conduction of heat would leave a poor thermoelectric."]}, "run_times": {"this_property": ["r²SCAN+SOC single point with band energies, 2 runs (8 atoms, 5×5×5 k-mesh): 4 s (bands at 50 k-points) and 16 s (bands at 85 k-points) on 16 vCPUs.", "r²SCAN+SOC single point with band energies (8 atoms, 5×5×5 k-mesh, bands at 20 k-points): 15 s on 4 vCPUs (Intel Xeon).", "BoltzTraP2, band interpolation and Boltzmann transport (8 atoms, 14 bands, 127 irreducible k-points): 8 s on 4 vCPUs (AMD EPYC).", "BoltzTraP2, band interpolation and search for valleys (8 atoms, 14 bands, 127 irreducible k-points): 4 s on 4 vCPUs (AMD EPYC).", "Together these used 7.1 vCPU-minutes."]}}